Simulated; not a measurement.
{"formula": "K5AmO5", "space_group": "C2/m", "property": "magnetic ground state among collinear orders", "method": {"name": "r²SCAN", "program": "dft", "known_error": "On compounds of Ce, Yb and the actinides in our tests, it told rightly whether a magnet has a net moment or is an antiferromagnet in 29 of 41, and gave moments to 30 of 43 that have no magnetic order."}, "notes": ["The moments are spins alone, and a site's is that within a sphere whose radius is about 0.4 of its atom's shortest bond.", "A label such as O2 counts that element's sites, in the structure's order.", "The values with spin–orbit coupling rest on a further run, with no atom moved and the spins started along c. All the others leave it out.", "Nearly all the compounds of Am from which the hull is built are copies of like elements' compounds, so a missing competing phase is likelier than usual.", "A partly filled 5f shell has several states in r²SCAN, and a calculation can end in one that is up to 0.1 eV per atom above the lowest, with another gap and another ranking of the magnetic orders. In our tests against measurement, r²SCAN bound trivalent americium too weakly, by about 0.8 eV for each Am atom, and tetravalent by 0.4. So it can make americium divalent where it really isn't.", "The moments on americium are the spins alone, without the orbital moment, which opposes the spin and is usually as large or larger. The real moments on americium, and their order, may be quite different, or they may vanish.", "r²SCAN puts the filled 5f levels of americium too high and the empty ones too low, so the real gap may be much wider than r²SCAN's, as it was by 1.5 to 2 eV in our tests of three dioxides."], "caution": "Some of these results are doubtful; see the notes after them.", "values": {"magnetic_order": "antiferromagnetic", "kind_of_order_is_decided_in_this_method": true, "net_moment_μB_per_formula_unit": 0.0, "site_moments_μB": {"Am": [4.0, -4.0], "O2": [0.12, -0.12], "O3": [0.12, -0.12]}, "with_spin_orbit": {"sizes_of_spin_moments_μB": {"Am": 3.78}}, "without_it_on_the_same_k_points": {"sizes_of_spin_moments_μB": {"Am": 4.0}}, "list_of_orders": [{"order": "the ground state's order (spins opposed in all of the Am–Am pairs at 5.00 Å, half at 6.59 Å and all at 7.25 Å)", "energy_meV_per_magnetic_atom": -18.0}, {"order": "spins opposed in all of the Am–Am pairs at 5.00 Å, half at 6.59 Å and none at 7.25 Å", "energy_meV_per_magnetic_atom": -17.9}, {"order": "spins opposed in none of the Am–Am pairs at 5.00 Å, all at 6.59 Å and all at 7.25 Å", "energy_meV_per_magnetic_atom": -0.1}, {"order": "spins opposed in none of the Am–Am pairs at 5.00 Å, none at 6.59 Å and all at 7.25 Å", "energy_meV_per_magnetic_atom": -0.1}, {"order": "parallel spins", "energy_meV_per_magnetic_atom": 0}]}, "structure": {"cell": {"a": 12.193, "b": 4.999, "c": 7.247, "beta": 109.66}, "sites": [["K", "2a", 0, 0, 0], ["K", "4i", 0.3049, 0, 0.1903], ["K", "4i", 0.3272, 0, 0.6569], ["Am", "2c", 0, 0, 0.5], ["O", "2d", 0, 0.5, 0.5], ["O", "4i", 0.1261, 0, 0.3654], ["O", "4i", 0.1326, 0, 0.7793]], "relaxed_in": "r²SCAN", "starting_structure": "a guess, made by putting other elements into a known structure and scaling its cell"}, "ground_state": {"method": "r²SCAN", "program": "dft", "energy_above_hull_meV_per_atom": 13}, "notes_on_the_results": {"notes": ["By their coarse meshes of k-points, the list's energies can be several meV off.", "Spins are opposed in all of the Am–Am pairs at 5.00 Å and in half at 6.59 Å. The spins form alternating (1 1 −1) layers, 4.1 Å apart. The pairs that O bridges at over 140° are Am–O–Am at 5.00 Å (180°), all opposed.", "This is the lowest state found from six collinear starts. The list's distances and energies, per Am, are from rougher runs with fewer k-points, on the structure relaxed from parallel spins. With the full k-points, and relaxed only where that promised a gain, this state lies 18.1 meV per Am below parallel spins. Relaxing this order promised next to no gain, so its structure is the one to which the parallel start relaxed. The list leaves out further states, from 0.0 up."]}}